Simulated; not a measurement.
{"formula": "CdSn0.233Si0.767P2", "space_group": "I-42d", "property": "random alloy", "of": {"alloy": "CdSn1-xSixP2", "x": 0.767}, "method": {"name": "r²SCAN+rVV10 on a special quasirandom cell of 120 atoms, at 0 K and without the entropy of mixing; the gap is HSE06's without spin–orbit coupling, self-consistent on one k-point, plus what a dense mesh adds in the end members, and with degenerate band edges averaged", "program": "The DFT code, and icet 4.0 for the arrangement", "known_error": "In our tests on 14 alloys of tetrahedral semiconductors, the gap (with spin–orbit coupling, where that was calculated) was on average 0.2 eV narrower than the measured one (mostly at low temperature); outside the nitrides the bowing was on average 0.1 eV off, and usually too small; and six alloys' interaction parameters lay on average 0.03 eV from those fitted to phase diagrams, usually above."}, "notes": ["The distances are means over each shared site's 4 nearest atoms.", "The formation energy is relative to hcp Cd, diamond Si, grey Sn and black P (measured enthalpies usually start from red P or else from white P, which lies higher)."], "values": {"band_gap_eV": 1.97, "band_gap_with_spin_orbit_eV": 1.97, "gap_type": "direct", "valence_top_at": "Γ", "conduction_bottom_at": "Γ", "bowing_at_this_x_eV": 0.25, "end_members_gaps_in_this_structure_eV": {"CdSnP2": 1.2, "CdSiP2": 1.98}, "mixing_energy_meV_per_atom": 8.8, "interaction_parameter_eV_per_shared_site": 0.197, "formation_energy_eV_per_atom": -0.243, "density_g_per_cm3": 4.23, "volume_Å3_per_atom": 21.96, "volume_above_vegards_law_percent": -0.1, "mean_nearest_neighbour_distances_Å": {"Sn–P": 2.49, "Si–P": 2.26}}, "structure": {"cell": {"a": 5.73, "c": 10.702}, "sites": [["Cd", "4a", 0, 0, 0], [{"Sn": 0.233, "Si": 0.767}, "4b", 0, 0, 0.5], ["P", "8d", 0.2864, 0.25, 0.125]], "relaxed_in": "r²SCAN+rVV10", "starting_structure": "one between the relaxed CdSnP2 and CdSiP2, both begun in the structure of CdSnP2, which is a calculated one from the Materials Project"}, "ground_state": {"method": "r²SCAN+rVV10", "program": "dft", "energy_above_hull_meV_per_atom": 9}, "notes_on_the_results": {"notes": ["Two conduction states at Γ cross in this series. One is zinc blende's s-like state, which is the lower of the two in CdSnP2. The cations' order folds the other to Γ from zinc blende's zone boundary, and it's the lower in CdSiP2, whose least gap needn't be at Γ. This cell's edge is the folded one, by an unfolding of its semilocal levels onto zinc blende, with the shift that HSE06 gives them in the end members. So its gap at Γ is direct only by folding, and probably absorbs light weakly. The bowing is taken between the end members' HSE06 gaps to that same state, which are 2.14 eV in CdSnP2 and 1.98 in CdSiP2.", "The structure is the supercell's average, in CdSnP2's symmetry, and the atoms lie up to 0.29 Å from its sites. A learned potential took the relaxation's first steps, and DFT finished it."]}, "run_times": {"this_property": ["r²SCAN+rVV10 single point, 4 runs (8 atoms): from 5 s (75 k-points) to 16 s (200 k-points) on 4 vCPUs, summing to 44 s.", "r²SCAN+rVV10 relaxation (8 atoms, 5×5×5 k-mesh, 5 steps): 8 s on 4 vCPUs (AMD EPYC 9R45).", "r²SCAN+rVV10 single point with band energies, 2 runs (8 atoms, 147 k-points): 9 s (bands at 3 k-points) and 19 s (bands at 70 k-points) on 4 vCPUs (Intel Xeon).", "r²SCAN+rVV10+SOC single point with band energies (8 atoms, 75 k-points, bands at 9 k-points): 15 s on 4 vCPUs (AMD EPYC).", "The learned potential PET-MAD, first guess at the structure, which DFT may not use (8 atoms): 10 s on 4 vCPUs (AMD EPYC).", "r²SCAN+rVV10 single point, 5 runs (8 atoms): from 8 s (75 k-points, spin-polarised) to 14 s (120 k-points) on 4 vCPUs (AMD EPYC), summing to 51 s.", "r²SCAN+rVV10 relaxation, 2 runs (8 atoms): 7 s (32 k-points, 4 steps) and 12 s (75 k-points, 6 steps) on 4 vCPUs (AMD EPYC).", "r²SCAN+rVV10 relaxation (120 atoms, 2×2×2 k-mesh, 4 steps): 1.9 min on 16 vCPUs (AMD EPYC).", "r²SCAN+rVV10 single point with band energies, 4 runs (8 atoms): from 5 s (75 k-points, bands at 3 k-points) to 9 s (75 k-points, bands at 50 k-points) on 4 vCPUs (AMD EPYC), summing to 27 s.", "r²SCAN+rVV10 single point with band energies (120 atoms, 1 k-point, bands at 1 k-point): 25 s on 16 vCPUs (AMD EPYC).", "The learned potential PET-MAD, relaxations of the shaken end members, with the choice of their supercell (120 atoms): 84 s on 4 vCPUs (Intel Xeon).", "HSE06 single point with band energies, 4 runs (8 atoms, bands at 3 k-points): from 13 s (75 k-points) to 19 s (15 k-points) on 16 vCPUs (AMD EPYC), summing to 67 s.", "icet and the learned potential PET-MAD, search for a special quasirandom structure, and its relaxation to start DFT from (120 atoms): 1.9 min on 4 vCPUs (AMD EPYC).", "r²SCAN+rVV10+SOC single point with band energies, 2 runs (8 atoms, 15 k-points, bands at 3 k-points): 12 to 15 s each on 4 vCPUs (AMD EPYC).", "HSE06 single point with unfolded bands (120 atoms, 1 k-point, bands at 1 k-point): 15 min on 32 vCPUs (AMD EPYC).", "HSE06 single point with unfolded bands, 2 runs (8 atoms, 15 k-points, bands at 2 k-points): 91 s to 3.2 min each on 16 vCPUs (Intel Xeon).", "r²SCAN+rVV10 single point with unfolded bands, 3 runs (bands at 2 k-points): from 12 s (8 atoms, 15 k-points) to 7.4 min (120 atoms, 1 k-point) on 16 vCPUs (Intel Xeon), summing to 7.8 min.", "Together these used 13 vCPU-hours.", "Of these, the runs added for a random alloy's supercell (methods run: r²SCAN+rVV10, a learned potential, HSE06, r²SCAN+rVV10+SOC) used 13 vCPU-hours.", "A calculation may also rest on runs that weren't added for it.", "Its runs, timed or not, include those on its pure end members."]}}